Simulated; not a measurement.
{"formula": "RuBrCl3", "space_group": "C2/m", "property": "effective masses", "method": {"name": "r²SCAN+rVV10 without spin–orbit coupling or phonons, as the bare bands' conductivity masses, averaged over each edge's carriers at 300 K", "program": "The DFT code and BoltzTraP2 26.3.1"}, "notes": ["A carrier's mass is the harmonic mean over directions.", "The distance to the next band is the least at one k-point, among the states within 0.1 eV of the edge.", "The moments are held in their order, which a real crystal may have lost at 300 K. Another order, even of nearly the same energy, can halve or double a heavy mass.", "The remaining notes are on the crystal's structure and ground state.", "Without a U, the gap in r²SCAN+rVV10 of a compound with moments on an open d shell can be several times too narrow.", "r²SCAN+rVV10 can choose the wrong magnetic order, or give one to a crystal that really has none."], "caution": "Some of these results are doubtful; see the notes after them.", "structure": {"cell": {"a": 11.446, "b": 7.239, "c": 7.902, "beta": 132.49}, "sites": [["Ru", "4g", 0, 0.2454, 0], ["Br", "4i", 0.2998, 0, 0.8114], ["Cl", "4i", 0.1897, 0, 0.179], ["Cl", "8j", 0.0094, 0.2475, 0.2947]], "relaxed_in": "r²SCAN+rVV10", "starting_structure": "a calculated one from the Open Quantum Materials Database"}, "values": {"electron_mass_mₑ": 3.2, "electron_masses_by_direction_mₑ": {"at 2° from c": 1.9, "along b": 3.9, "at 2° from the normal to the bc plane": 7.2}, "electron_density_of_states_mass_mₑ": 4.5, "effective_density_of_conduction_states_at_300_K_per_cm3": 2.4e+20, "distance_to_the_next_conduction_band_of_its_spin_eV": 0.01, "hole_mass_mₑ": 2.0, "hole_masses_by_direction_mₑ": {"along b": 0.75, "at 3° from c": 8.1, "at 3° from the normal to the bc plane": 19}, "hole_density_of_states_mass_mₑ": 5.1, "effective_density_of_valence_states_at_300_K_per_cm3": 2.9e+20, "distance_to_the_next_valence_band_of_its_spin_eV": 0.0}, "ground_state": {"method": "r²SCAN+rVV10", "program": "dft", "energy_above_hull_meV_per_atom": 1, "magnetic_order": "antiferromagnetic"}, "notes_on_the_results": {"notes": ["Two bands of one spin meet at the valence top, to within 5 meV.", "The gap of these bands, 0.77 eV, is well under HSE06's, 1.92, so their edges may be other states than the real ones, or have other shapes.", "The magnetic cell is twice as large as the crystal's primitive cell. That folds the bands, so the next band can be the same one, brought from another wavevector.", "The remaining notes are on the crystal's structure and ground state.", "The ground state leaves out spin–orbit coupling, which is strong on Ru, and can change or remove the moments, and with them the order and any gap."], "on_the_method": {"known_error": "We have no test on magnets or on bands as narrow as its electrons', whose masses depend strongly on the functional, and whose real carriers often hop as small polarons."}}, "run_times": {"this_property": ["r²SCAN+rVV10 single point with band energies, 7 runs (20 atoms, 90 k-points, spin-polarised): from 15 s (bands at 39 k-points) to 1.7 min (bands at 320 k-points) on 16 vCPUs, summing to 5.9 min.", "BoltzTraP2, band interpolation and Boltzmann transport (20 atoms, 20 bands, 600 irreducible k-points): 19 s on 4 vCPUs (AMD EPYC).", "Together these used 95 vCPU-minutes."]}}